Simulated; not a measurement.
{"material": "amorphous SiO₂/largely crystalline HfO₂ with an oxide layer of 75% Gd and 25% Li", "family": "dipole layers between amorphous silica and largely crystalline hafnia", "design": {"dopant": "Gd", "codopant": "Li", "share": 25}, "added_cations_1e14_per_cm2": {"Gd": 5.44, "Li": 1.81}, "method": "Learned potentials made this structure. NEP89 quenched the two films, and PET-MAD relaxed them, and then, with every mass set to 25 u, melted the middle of the stack at 5000 K, held it at 3200 K for 4.5 ps, cooled it to 1400 K in 9 ps and then to 100 K, and relaxed it. r²SCAN in VASP at 420 eV (PAW, Γ point, dipole correction) then relaxed it for up to 12 steps, towards 0.12 eV/Å. Atoms tagged 0 stayed where the potentials put them, and those tagged 2 moved as one body. A threshold shift is the vacuum step of a blank, which is the same stack with a layer of HfO₂, less this stack's. The learned potential is poor for open 4f shells, so it melted Y in place of Gd, and only the DFT relaxation tells the two apart. There Gd is trivalent, with its 4f electrons held in the core, so their levels are left out of the gap. Our DFT code has no PAW file of Eu, Gd or Yb with 4f in the core, so VASP calculated these cells. The undoped ones are our DFT code's.", "check_against_measurements": "This method missed its check: for six elements, differences between mean shifts were 0.32 V off, where 0.25 was allowed and predicting no change gives 0.44. That supports a large change's direction, and not its size. The other quantities are unchecked. Measured with Gd alone, in other stacks: about −0.35 V from a cap of unknown dose, though +0.11 V without the gate's silicon overlayer (Caraveo-Frescas et al., Applied Physics Letters, 2012). No measured shift was compared for Li.", "limits": "There is no silicon channel, gate metal or fixed charge, and the layer was put at the interface by hand. The potentials have no explicit long-range electrostatics. PET-MAD's energies favour large dipoles more than r²SCAN's do, so it probably exaggerates differences between layers. The slab's free faces can set its gap. The melt's height is fixed by an assumed volume for each oxide, which the added thickness mostly repeats.", "note": "This is one small glass. Its step scatters from glass to glass by 0.6 to 1.2 V, depending on the layer, so only the mean of many is a prediction. A state's shares are of its weight inside VASP's PAW spheres, and another division would give other shares.", "zero_of_the_shifts": "The blank only adds HfO₂ to HfO₂, which should shift nothing, yet its vacuum step lies 0.26 ± 0.05 V from that of the stack with no layer, for an unknown cause. So the zero of these shifts is unsure by about that much, and those from the blank were mostly more negative than the measured ones.", "threshold_shift_of_all_cells_V": {"mean": -0.629, "standard_error": 0.085, "cells": 126, "mean_from_the_stack_with_no_layer": -0.366}, "r2SCAN": {"vacuum_step_hafnia_less_silica_eV": 0.353, "slab_gap_eV": 3.714, "highest_filled_state_shares": {"Si": 0.0, "O": 0.91, "Hf": 0.04, "Gd": 0.04, "Li": 0.0}, "lowest_empty_state_shares": {"Si": 0.4, "O": 0.52, "Hf": 0.0, "Gd": 0.08, "Li": 0.0}, "threshold_shift_V": -1.594, "largest_force_left_eV_per_angstrom": 0.227, "dopants": {"Gd": {"effective_coordination_number": 5.13, "oxygen_bond_angstrom": 2.275, "share_of_its_oxygens_on_Si": 0.58, "share_of_its_oxygens_on_Hf": 0.5}, "Li": {"effective_coordination_number": 2.82, "oxygen_bond_angstrom": 2.02, "share_of_its_oxygens_on_Si": 1.0, "share_of_its_oxygens_on_Hf": 0.0}}, "Si_O_Si_bridges": 41, "oxygens_on_one_Si": 14, "O_O_bonds": 0}, "structure_from_the_learned_potentials": {"cell_angstrom": [10.5, 10.5, 28.0], "elements": "Si Si O O O O Si Si O Si Si Si O O Si O O O O O Si Si Si O Si Si O O Si Si O Si O O O O O Si Si O O O O O O O O O O O Si O Si O O O Si O O O Si O O O O O O O O Si Si O O O O O Hf Hf Hf O O O Hf O O O O O Hf O Hf O Hf O O O O Hf O O Hf O Hf Hf Hf O O Hf Hf O Hf O O O O O Hf O O O O O Hf Hf Hf O Hf O Hf O O O O O O Hf O O O O O Hf O Hf Gd Gd O O O Gd O Gd Gd O O Li Li O O Gd O O", "tags": "111011101000100000101010100111110001000011100110010010100101111001100101112111111212122221212121122212221112112222121112212121122211112222221121111111111111111111", "positions_angstrom": [[1.987, 1.71, 10.716], [8.161, 1.067, 9.038], [1.892, 5.75, 9.444], [2.651, 1.291, 7.055], [0.435, 0.882, 17.318], [9.462, 8.972, 14.257], [4.11, 9.132, 12.335], [8.625, 1.405, 5.946], [4.213, 0.079, 13.005], [2.862, 2.906, 6.986], [1.826, 6.92, 8.339], [10.411, 3.842, 5.896], [5.773, 6.506, 11.492], [6.499, 3.457, 7.219], [7.624, 4.631, 7.263], [4.256, 3.054, 6.064], [7.015, 5.874, 6.439], [8.949, 10.359, 5.523], [3.663, 7.905, 13.237], [7.37, 8.236, 5.398], [9.98, 0.514, 11.644], [3.783, 0.12, 7.093], [2.628, 4.338, 9.797], [3.461, 9.398, 6.062], [6.719, 7.804, 11.43], [7.291, 8.768, 8.604], [8.755, 1.414, 7.589], [7.974, 7.801, 12.431], [9.489, 8.372, 12.762], [7.583, 3.882, 10.124], [10.05, 9.393, 11.624], [5.14, 5.015, 11.678], [2.096, 7.242, 5.192], [6.136, 8.044, 7.714], [7.091, 1.838, 5.46], [5.91, 5.961, 15.453], [9.135, 4.276, 6.809], [0.604, 6.722, 5.68], [6.324, 7.329, 6.25], [3.176, 3.6, 8.444], [9.221, 0.96, 12.977], [0.926, 1.247, 11.852], [7.24, 2.284, 9.617], [7.843, 4.937, 8.827], [9.776, 2.42, 5.314], [7.416, 7.994, 9.984], [1.598, 8.372, 9.055], [1.421, 3.504, 6.479], [3.222, 7.095, 7.515], [8.675, 3.832, 11.265], [3.409, 7.758, 6.037], [8.639, 8.682, 7.645], [6.239, 4.714, 14.475], [4.869, 7.239, 5.528], [3.108, 9.129, 11.01], [10.0, 7.893, 5.415], [8.78, 8.806, 5.996], [1.683, 0.492, 9.634], [7.026, 10.352, 8.852], [6.091, 4.02, 10.819], [0.147, 3.791, 15.482], [3.032, 0.863, 17.176], [1.558, 3.255, 10.361], [5.224, 0.85, 6.868], [3.758, 9.966, 8.554], [9.428, 2.736, 15.147], [3.691, 4.843, 10.94], [0.204, 5.249, 5.059], [0.657, 6.54, 7.297], [2.518, 9.612, 9.566], [5.748, 2.313, 6.347], [9.257, 0.814, 10.187], [2.883, 4.325, 17.438], [5.895, 2.571, 19.249], [7.587, 2.596, 22.935], [8.503, 9.595, 18.924], [6.962, 6.104, 17.586], [4.344, 4.341, 18.901], [4.402, 7.969, 18.896], [0.41, 7.619, 17.29], [3.038, 8.011, 17.335], [2.337, 6.1, 22.929], [9.575, 7.84, 18.783], [10.029, 2.598, 22.878], [8.526, 2.51, 18.746], [7.589, 6.094, 22.93], [2.33, 9.599, 22.933], [9.982, 7.851, 20.922], [8.734, 7.847, 22.508], [10.465, 5.127, 14.622], [6.147, 9.595, 21.408], [0.575, 2.667, 19.228], [8.734, 0.844, 22.51], [0.591, 5.96, 19.239], [7.26, 4.342, 21.119], [6.353, 3.19, 15.187], [8.132, 7.811, 17.154], [3.481, 0.847, 22.508], [4.733, 0.846, 20.924], [7.262, 0.843, 21.122], [1.85, 2.558, 17.57], [4.733, 7.845, 20.921], [3.481, 7.848, 22.505], [3.483, 4.348, 22.51], [9.583, 0.774, 18.79], [5.871, 9.658, 19.076], [3.33, 2.537, 19.094], [0.897, 6.1, 21.402], [6.963, 9.526, 17.234], [5.6, 7.732, 17.311], [6.147, 6.094, 21.407], [7.261, 7.847, 21.12], [4.733, 4.346, 20.925], [9.984, 0.847, 20.922], [0.564, 9.563, 19.198], [10.03, 6.099, 22.875], [1.942, 6.125, 17.595], [5.743, 1.107, 17.104], [8.175, 4.475, 17.207], [2.011, 7.851, 21.114], [2.012, 0.85, 21.117], [3.321, 9.716, 19.111], [6.146, 2.593, 21.408], [6.955, 2.793, 17.408], [0.894, 9.6, 21.403], [0.327, 4.323, 17.105], [4.483, 0.886, 18.771], [10.025, 9.6, 22.878], [0.898, 2.599, 21.405], [2.336, 2.599, 22.934], [7.624, 4.945, 13.696], [5.818, 9.523, 15.454], [8.52, 6.113, 19.055], [5.68, 4.359, 17.466], [4.772, 9.595, 22.876], [8.734, 4.344, 22.506], [4.778, 2.595, 22.882], [4.78, 6.099, 22.881], [7.582, 9.596, 22.941], [2.012, 4.349, 21.119], [5.866, 6.13, 19.314], [9.617, 4.364, 18.777], [9.984, 4.345, 20.92], [1.823, 9.692, 17.525], [5.512, 1.079, 11.238], [10.057, 0.482, 15.219], [5.063, 4.64, 13.252], [3.565, 1.766, 10.953], [2.362, 6.437, 15.584], [4.331, 7.548, 15.418], [5.67, 9.073, 11.633], [5.267, 0.987, 14.804], [0.483, 7.389, 15.071], [0.072, 7.161, 12.796], [1.271, 9.519, 15.584], [9.343, 5.586, 13.126], [1.938, 7.274, 12.194], [8.336, 0.499, 16.734], [3.345, 6.181, 19.072], [8.169, 2.872, 13.308], [1.429, 2.766, 15.519], [6.413, 1.62, 12.987]]}, "structure_after_r2SCAN": {"cell_angstrom": [10.5, 10.5, 28.0], "elements": "Si Si O O O O Si Si O Si Si Si O O Si O O O O O Si Si Si O Si Si O O Si Si O Si O O O O O Si Si O O O O O O O O O O O Si O Si O O O Si O O O Si O O O O O O O O Si Si O O O O O Hf Hf Hf O O O Hf O O O O O Hf O Hf O Hf O O O O Hf O O Hf O Hf Hf Hf O O Hf Hf O Hf O O O O O Hf O O O O O Hf Hf Hf O Hf O Hf O O O O O O Hf O O O O O Hf O Hf Gd Gd O O O Gd O Gd Gd O O Li Li O O Gd O O", "tags": "111011101000100000101010100111110001000011100110010010100101111001100101112111111212122221212121122212221112112222121112212121122211112222221121111111111111111111", "positions_angstrom": [[1.904, 1.699, 10.653], [8.128, 1.101, 9.029], [1.867, 5.749, 9.43], [2.651, 1.291, 7.055], [0.352, 0.874, 17.232], [9.372, 9.012, 14.133], [3.935, 9.109, 12.264], [8.625, 1.405, 5.946], [4.019, 0.045, 12.947], [2.862, 2.906, 6.986], [1.826, 6.92, 8.339], [10.411, 3.842, 5.896], [5.64, 6.509, 11.435], [6.499, 3.457, 7.219], [7.624, 4.631, 7.263], [4.256, 3.054, 6.064], [7.015, 5.874, 6.439], [8.949, 10.359, 5.523], [3.472, 7.852, 13.111], [7.37, 8.236, 5.398], [9.908, 0.535, 11.592], [3.783, 0.12, 7.093], [2.563, 4.313, 9.783], [3.461, 9.398, 6.062], [6.571, 7.808, 11.39], [7.291, 8.768, 8.604], [8.755, 1.414, 7.589], [7.782, 7.867, 12.425], [9.328, 8.387, 12.655], [7.549, 3.906, 10.132], [9.849, 9.417, 11.505], [5.053, 5.01, 11.648], [2.096, 7.242, 5.192], [6.136, 8.044, 7.714], [7.091, 1.838, 5.46], [5.771, 6.021, 15.365], [9.135, 4.276, 6.809], [0.604, 6.722, 5.68], [6.324, 7.329, 6.25], [3.176, 3.6, 8.444], [9.142, 1.03, 12.893], [0.9, 1.166, 11.806], [7.207, 2.318, 9.595], [7.843, 4.937, 8.827], [9.776, 2.42, 5.314], [7.34, 7.984, 9.978], [1.55, 8.396, 8.961], [1.421, 3.504, 6.479], [3.222, 7.095, 7.515], [8.642, 3.887, 11.273], [3.409, 7.758, 6.037], [8.639, 8.682, 7.645], [6.086, 4.775, 14.396], [4.869, 7.239, 5.528], [2.958, 9.143, 10.944], [10.0, 7.893, 5.415], [8.78, 8.806, 5.996], [1.611, 0.519, 9.525], [7.026, 10.352, 8.852], [6.058, 4.036, 10.824], [-0.066, 3.774, 15.366], [2.951, 0.891, 16.952], [1.455, 3.241, 10.297], [5.224, 0.85, 6.868], [3.758, 9.966, 8.554], [9.169, 2.727, 15.196], [3.627, 4.793, 10.903], [0.204, 5.249, 5.059], [0.657, 6.54, 7.297], [2.446, 9.641, 9.497], [5.748, 2.313, 6.347], [9.269, 0.915, 10.128], [2.681, 4.332, 17.293], [5.67, 2.626, 19.095], [7.332, 2.622, 22.769], [8.269, 9.591, 18.853], [6.778, 6.156, 17.484], [4.126, 4.358, 18.752], [4.207, 7.98, 18.75], [0.232, 7.638, 17.172], [2.851, 7.997, 17.213], [2.082, 6.126, 22.762], [9.37, 7.862, 18.648], [9.774, 2.625, 22.711], [8.348, 2.503, 18.542], [7.334, 6.12, 22.764], [2.076, 9.626, 22.766], [9.728, 7.877, 20.755], [8.479, 7.874, 22.341], [10.267, 5.02, 14.38], [5.892, 9.622, 21.241], [0.378, 2.735, 19.056], [8.48, 0.871, 22.343], [0.374, 5.97, 19.086], [7.005, 4.368, 20.952], [6.209, 3.26, 15.112], [7.964, 7.828, 17.021], [3.226, 0.873, 22.342], [4.478, 0.872, 20.757], [7.007, 0.869, 20.955], [1.678, 2.56, 17.438], [4.478, 7.871, 20.754], [3.226, 7.875, 22.338], [3.228, 4.374, 22.343], [9.375, 0.74, 18.607], [5.65, 9.681, 18.944], [3.131, 2.528, 18.922], [0.642, 6.127, 21.235], [6.798, 9.538, 17.13], [5.442, 7.78, 17.196], [5.892, 6.121, 21.24], [7.006, 7.873, 20.953], [4.478, 4.372, 20.758], [9.729, 0.873, 20.756], [0.338, 9.562, 19.034], [9.775, 6.126, 22.708], [1.744, 6.133, 17.482], [5.709, 1.108, 17.014], [7.984, 4.534, 17.087], [1.756, 7.877, 20.947], [1.757, 0.876, 20.95], [3.121, 9.759, 18.927], [5.891, 2.619, 21.242], [6.763, 2.888, 17.29], [0.64, 9.626, 21.236], [0.135, 4.379, 16.94], [4.321, 0.906, 18.613], [9.77, 9.626, 22.711], [0.643, 2.625, 21.238], [2.081, 2.626, 22.767], [7.431, 5.01, 13.552], [5.628, 9.563, 15.358], [8.317, 6.14, 18.926], [5.48, 4.425, 17.34], [4.517, 9.622, 22.709], [8.479, 4.37, 22.339], [4.523, 2.622, 22.715], [4.525, 6.126, 22.714], [7.327, 9.622, 22.774], [1.757, 4.375, 20.952], [5.636, 6.178, 19.169], [9.423, 4.383, 18.631], [9.729, 4.371, 20.753], [1.669, 9.695, 17.394], [5.406, 1.029, 11.215], [10.013, 0.505, 15.095], [4.878, 4.662, 13.217], [3.48, 1.783, 10.868], [2.156, 6.41, 15.466], [4.123, 7.561, 15.309], [5.501, 9.06, 11.564], [4.935, 1.017, 14.811], [0.242, 7.311, 14.968], [-0.126, 7.149, 12.626], [1.204, 9.484, 15.447], [9.228, 5.48, 12.795], [1.771, 7.21, 12.124], [8.331, 0.33, 16.639], [3.14, 6.192, 18.925], [7.983, 2.887, 13.327], [1.189, 2.709, 15.386], [6.239, 1.57, 13.001]]}, "run_times": ["melt and quench of 2 cells with the learned potential PET-MAD, 64 runs (162 atoms): 2,185 to 7,418 s each on 4 vCPUs (AMD EPYC, Intel Xeon).", "r²SCAN relaxation in VASP, 126 runs (162 atoms): 1,263 to 5,955 s each on 16 vCPUs (AMD EPYC, Intel Xeon).", "HSE06 single point in VASP, 4 runs (162 atoms): 1,555 to 2,656 s each on 16 vCPUs (AMD EPYC)."]}